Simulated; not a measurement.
{"formula": "TiV2W5", "space_group": "I4/mmm", "property": "plasma frequency and Fermi velocity", "method": {"name": "r²SCAN", "program": "The DFT code and BoltzTraP2 26.3.1", "known_error": "In our tests on 28 metals, its plasma frequencies missed the measured ones by 13% in the median and were mostly too high, most of all in the magnets Fe and FeSn, at 1.7 and 2.6 times the measured."}, "notes": ["BoltzTraP2 interpolated the bands from 405 irreducible k-points. The sums over the Fermi surface are at 300 K, without spin–orbit coupling. The plasma frequency is Drude's, unscreened. All electrons are taken to have one mean free path λ, which isn't calculated. Correlations that make electrons heavier are left out."], "structure": {"cell": {"a": 6.228, "c": 6.243}, "sites": [["Ti", "2a", 0, 0, 0], ["V", "4c", 0, 0.5, 0], ["W", "2b", 0, 0, 0.5], ["W", "8f", 0.25, 0.25, 0.25]], "relaxed_in": "r²SCAN", "starting_structure": "a calculated one from the Alexandria database"}, "values": {"plasma_frequency_eV": 6.99, "rms_fermi_velocity_1e5_m_per_s": 5.63, "resistivity_times_mean_free_path_1e-16_ohm_m2": 6.36, "lowest_plasma_frequency_eV": 6.94, "highest_plasma_frequency_eV": 7.09, "resistivity_times_mean_free_path_along_best_axis_1e-16_ohm_m2": 6.05, "resistivity_times_mean_free_path_along_worst_axis_1e-16_ohm_m2": 6.52}, "ground_state": {"method": "r²SCAN", "program": "dft", "energy_above_hull_meV_per_atom": 55, "magnetic_order": "none"}, "notes_on_the_results": {"notes": ["The plasma frequency is 6.94 eV in the ab plane and 7.09 along c, with a root mean square of 6.99. On their own k-mesh, these sums have 0.89 states per eV and atom at the Fermi level.", "The resistivity times λ is 6.52 × 10⁻¹⁶ Ω m² in the ab plane and 6.05 along c, with a harmonic mean of 6.36."]}, "run_times": {"this_property": ["r²SCAN single point with band energies, 2 runs (8 atoms, 8×8×8 k-mesh): 14 s (bands at 75 k-points) and 18 s (bands at 163 k-points) on 4 vCPUs (AMD EPYC).", "r²SCAN single point with band energies, 3 runs (8 atoms, 8×8×8 k-mesh): from 11 s (bands at 405 k-points) to 12 s (bands at 320 k-points) on 16 vCPUs (AMD EPYC), summing to 35 s.", "BoltzTraP2, band interpolation and Boltzmann transport, 3 runs (8 atoms): from 18 s (11 bands, 163 irreducible k-points) to 20 s (9 bands, 75 irreducible k-points) on 4 vCPUs (AMD EPYC), summing to 56 s.", "Together these used 15 vCPU-minutes."]}}